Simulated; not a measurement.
{"material": "amorphous SiO₂/largely crystalline HfO₂ with an oxide layer of 75% Ga and 25% La", "family": "dipole layers between amorphous silica and largely crystalline hafnia", "design": {"dopant": "Ga", "codopant": "La", "share": 25}, "added_cations_1e14_per_cm2": {"Ga": 5.44, "La": 1.81}, "method": "Learned potentials made this structure. NEP89 quenched the two films, and PET-MAD relaxed them, and then, with every mass set to 25 u, melted the middle of the stack at 5000 K, held it at 3200 K for 4.5 ps, cooled it to 1400 K in 9 ps and then to 100 K, and relaxed it. r²SCAN at 500 eV (PAW, Γ point, dipole correction) then relaxed it for up to 12 steps, towards 0.12 eV/Å. Atoms tagged 0 stayed where the potentials put them, and those tagged 2 moved as one body. The undoped stacks' and crystalline oxides' values were calculated beforehand in the DFT code, with the same PAW files. A threshold shift is the vacuum step of a blank, which is the same stack with a layer of HfO₂, less this stack's.", "check_against_measurements": "This method missed its check: for six elements, differences between mean shifts were 0.32 V off, where 0.25 was allowed and predicting no change gives 0.44. That supports a large change's direction, and not its size. The other quantities are unchecked. No measured shift was compared for Ga.", "limits": "There is no silicon channel, gate metal or fixed charge, and the layer was put at the interface by hand. The potentials have no explicit long-range electrostatics. PET-MAD's energies favour large dipoles more than r²SCAN's do, so it probably exaggerates differences between layers. The slab's free faces can set its gap. The melt's height is fixed by an assumed volume for each oxide, which the added thickness mostly repeats.", "note": "This is one small glass. Its step scatters from glass to glass by 0.6 to 1.2 V, depending on the layer, so only the mean of many is a prediction. A state's shares are as the DFT code divides it among the atoms, and another division would give other shares.", "zero_of_the_shifts": "The blank only adds HfO₂ to HfO₂, which should shift nothing, yet its vacuum step lies 0.26 ± 0.05 V from that of the stack with no layer, for an unknown cause. So the zero of these shifts is unsure by about that much, and those from the blank were mostly more negative than the measured ones. This layer's mean shift is negative from the blank and positive from the stack with no layer, so the calculation doesn't show which way it moves a threshold.", "threshold_shift_of_all_cells_V": {"mean": -0.151, "standard_error": 0.07, "cells": 128, "mean_from_the_stack_with_no_layer": 0.114}, "r2SCAN": {"vacuum_step_hafnia_less_silica_eV": -1.249, "slab_gap_eV": 3.855, "highest_filled_state_shares": {"O": 0.9, "Si": 0.01, "Hf": 0.03, "La": 0.05, "Ga": 0.01}, "lowest_empty_state_shares": {"O": 0.55, "Si": 0.02, "Hf": 0.05, "La": 0.03, "Ga": 0.34}, "threshold_shift_V": 0.242, "largest_force_left_eV_per_angstrom": 0.954, "dopants": {"Ga": {"effective_coordination_number": 4.14, "oxygen_bond_angstrom": 1.868, "share_of_its_oxygens_on_Si": 0.33, "share_of_its_oxygens_on_Hf": 0.62}, "La": {"effective_coordination_number": 5.74, "oxygen_bond_angstrom": 2.448, "share_of_its_oxygens_on_Si": 0.23, "share_of_its_oxygens_on_Hf": 0.85}}, "Si_O_Si_bridges": 43, "oxygens_on_one_Si": 10, "O_O_bonds": 0}, "structure_from_the_learned_potentials": {"cell_angstrom": [10.5, 10.5, 29.0], "elements": "O Si O Si O O O O O O Si O Si O O O O Si O Si O O O Si O O Si O O O O Si Si Si O O Si O Si O O O O O O O Si Si Si O Si O Si Si O Si O O O O Si O Si Si O O O O O O Si O O Hf O O Hf Hf Hf Hf O Hf O O Hf O Hf Hf Hf Hf O Hf O O O Hf O O Hf Hf O O O O O O O O O O O Hf Hf O O O O O Hf O Hf Hf O Hf Hf O O O Hf O O O O O O O Hf O O O O O O O La O Ga O O O O O Ga O O O Ga La Ga Ga O O Ga O", "tags": "01110011101001001010010001100110000011100011000111010000011110111111101121121222211212222111122112211222212212121121222121121112222112111112121111111111111111111111", "positions_angstrom": [[3.092, 1.121, 7.656], [9.765, 9.124, 11.195], [2.448, 7.967, 11.117], [4.789, 10.22, 12.556], [2.183, 6.984, 5.865], [3.866, 6.94, 7.906], [1.477, 1.92, 9.906], [9.82, 8.386, 9.734], [0.371, 1.687, 12.613], [9.058, 6.115, 8.574], [2.198, 9.561, 10.949], [5.565, 9.463, 7.498], [1.804, 0.98, 8.622], [0.418, 6.222, 10.625], [3.583, 2.873, 5.842], [0.832, 9.074, 6.504], [1.726, 1.135, 14.979], [8.568, 6.41, 7.064], [2.176, 10.054, 9.404], [7.041, 9.083, 8.06], [3.903, 4.361, 8.139], [9.332, 8.02, 12.292], [1.005, 6.893, 8.177], [4.42, 4.039, 6.625], [9.868, 6.897, 6.174], [6.012, 0.173, 11.627], [7.233, 0.082, 10.591], [9.535, 0.22, 5.496], [8.294, 2.97, 8.125], [9.637, 2.772, 10.505], [3.324, 10.364, 11.83], [8.001, 0.454, 6.028], [0.483, 0.132, 6.23], [3.167, 1.306, 6.051], [6.786, 10.088, 5.29], [8.024, 4.979, 6.441], [1.955, 4.29, 13.132], [5.459, 5.802, 9.576], [6.318, 5.168, 10.801], [7.524, 7.674, 7.306], [7.779, 2.079, 5.85], [0.487, 0.898, 7.677], [6.961, 9.262, 9.656], [6.984, 6.475, 11.498], [7.997, 10.326, 7.557], [5.934, 3.531, 6.832], [3.774, 6.914, 6.261], [8.212, 2.877, 9.734], [0.586, 2.472, 11.173], [0.699, 9.777, 11.534], [7.532, 3.424, 6.773], [1.963, 5.896, 12.753], [3.947, 5.738, 9.012], [5.308, 9.598, 5.901], [4.627, 8.132, 5.55], [0.841, 7.464, 6.653], [4.285, 0.281, 5.484], [7.314, 1.544, 9.947], [4.859, 0.589, 13.942], [8.675, 10.307, 11.257], [0.598, 1.999, 14.223], [4.343, 5.45, 5.797], [10.3, 6.884, 9.297], [1.923, 6.433, 11.217], [7.483, 4.194, 10.265], [7.342, 7.634, 14.113], [1.481, 3.719, 11.678], [2.91, 5.656, 10.21], [7.947, 6.632, 18.315], [1.712, 0.873, 5.419], [8.935, 8.099, 13.846], [6.196, 3.366, 14.601], [3.729, 3.1, 21.703], [6.611, 8.468, 18.154], [5.145, 6.192, 13.995], [8.93, 8.346, 23.658], [8.774, 6.517, 16.303], [10.226, 3.095, 23.286], [2.315, 8.347, 22.185], [4.978, 3.095, 23.287], [6.45, 10.095, 21.895], [6.309, 1.268, 18.199], [4.956, 1.259, 16.685], [8.979, 6.594, 21.7], [9.151, 10.094, 19.626], [8.929, 1.348, 23.657], [10.226, 6.594, 23.285], [10.228, 10.094, 23.286], [7.564, 1.345, 22.182], [1.375, 8.32, 17.923], [2.599, 1.248, 20.038], [3.568, 3.113, 19.577], [8.076, 8.479, 16.556], [8.978, 10.094, 21.7], [3.681, 8.348, 23.661], [6.543, 5.084, 18.361], [1.722, 8.566, 16.075], [3.68, 4.852, 23.662], [2.314, 4.848, 22.186], [3.667, 6.46, 19.528], [9.299, 4.591, 16.211], [0.871, 4.846, 23.708], [3.68, 1.348, 23.66], [8.93, 4.847, 23.658], [1.201, 6.597, 21.897], [2.81, 8.351, 19.942], [8.98, 3.096, 21.699], [6.123, 8.344, 23.706], [2.553, 4.849, 20.129], [6.452, 3.095, 21.897], [10.044, 2.55, 17.745], [4.978, 10.094, 23.287], [8.915, 10.329, 16.163], [7.832, 8.47, 20.028], [6.122, 1.345, 23.708], [10.357, 6.823, 17.581], [1.201, 3.096, 21.898], [1.201, 10.097, 21.898], [7.565, 4.845, 22.182], [7.818, 1.372, 20.021], [2.313, 1.347, 22.186], [9.417, 6.653, 19.629], [10.442, 8.42, 19.629], [7.564, 8.346, 22.182], [1.15, 1.248, 18.393], [7.683, 4.74, 20.055], [10.378, 1.297, 19.912], [3.729, 10.097, 21.702], [4.977, 6.595, 23.286], [6.45, 6.595, 21.895], [3.73, 6.598, 21.702], [5.318, 8.4, 16.495], [2.282, 2.867, 18.007], [0.872, 8.346, 23.71], [7.776, 10.287, 18.088], [5.206, 2.099, 19.529], [9.019, 3.062, 19.545], [2.486, 10.17, 18.076], [10.216, 4.796, 19.364], [0.872, 1.345, 23.71], [3.344, 3.853, 13.776], [6.122, 4.844, 23.708], [5.537, 6.946, 19.004], [4.635, 4.639, 18.676], [3.291, 10.093, 15.678], [4.922, 8.674, 12.974], [5.069, 4.343, 13.566], [0.889, 3.665, 14.259], [7.487, 1.347, 16.105], [9.786, 7.043, 14.704], [10.352, 10.213, 17.659], [9.138, 9.617, 14.362], [5.792, 1.729, 15.103], [2.469, 6.596, 17.962], [9.731, 1.75, 15.128], [6.735, 5.787, 16.408], [8.72, 2.87, 16.31], [1.005, 4.699, 17.264], [3.644, 10.077, 19.688], [5.854, 7.071, 15.414], [5.37, 4.355, 11.795], [7.46, 3.197, 17.964], [6.047, 7.295, 12.742], [5.33, 9.942, 18.896]]}, "structure_after_r2SCAN": {"cell_angstrom": [10.5, 10.5, 29.0], "elements": "O Si O Si O O O O O O Si O Si O O O O Si O Si O O O Si O O Si O O O O Si Si Si O O Si O Si O O O O O O O Si Si Si O Si O Si Si O Si O O O O Si O Si Si O O O O O O Si O O Hf O O Hf Hf Hf Hf O Hf O O Hf O Hf Hf Hf Hf O Hf O O O Hf O O Hf Hf O O O O O O O O O O O Hf Hf O O O O O Hf O Hf Hf O Hf Hf O O O Hf O O O O O O O Hf O O O O O O O La O Ga O O O O O Ga O O O Ga La Ga Ga O O Ga O", "tags": "01110011101001001010010001100110000011100011000111010000011110111111101121121222211212222111122112211222212212121121222121121112222112111112121111111111111111111111", "positions_angstrom": [[3.092, 1.121, 7.656], [9.793, 9.179, 11.096], [2.448, 7.946, 11.077], [4.766, 10.254, 12.482], [2.183, 6.984, 5.865], [3.866, 6.94, 7.906], [1.464, 1.851, 9.959], [9.86, 8.423, 9.652], [0.335, 1.736, 12.691], [9.058, 6.115, 8.574], [2.205, 9.527, 10.839], [5.565, 9.463, 7.498], [1.804, 0.98, 8.622], [0.4, 6.228, 10.607], [3.583, 2.873, 5.842], [0.832, 9.074, 6.504], [0.83, 1.521, 15.454], [8.568, 6.41, 7.064], [2.148, 10.0, 9.301], [7.041, 9.083, 8.06], [3.903, 4.361, 8.139], [9.342, 8.062, 12.168], [1.005, 6.893, 8.177], [4.42, 4.039, 6.625], [9.868, 6.897, 6.174], [6.089, 0.131, 11.668], [7.25, 0.102, 10.561], [9.535, 0.22, 5.496], [8.294, 2.97, 8.125], [9.604, 2.722, 10.504], [3.375, 10.325, 11.636], [8.001, 0.454, 6.028], [0.483, 0.132, 6.23], [3.167, 1.306, 6.051], [6.786, 10.088, 5.29], [8.024, 4.979, 6.441], [1.827, 4.321, 13.109], [5.473, 5.808, 9.525], [6.308, 5.177, 10.761], [7.524, 7.674, 7.306], [7.779, 2.079, 5.85], [0.487, 0.898, 7.677], [6.96, 9.262, 9.659], [6.957, 6.497, 11.444], [7.997, 10.326, 7.557], [5.934, 3.531, 6.832], [3.774, 6.914, 6.261], [8.186, 2.872, 9.728], [0.542, 2.445, 11.188], [0.734, 9.805, 11.482], [7.532, 3.424, 6.773], [1.905, 5.915, 12.735], [3.947, 5.738, 9.012], [5.308, 9.598, 5.901], [4.627, 8.132, 5.55], [0.841, 7.464, 6.653], [4.285, 0.281, 5.484], [7.238, 1.572, 9.936], [4.549, 0.771, 13.731], [8.738, 10.388, 11.13], [0.045, 2.278, 14.232], [4.343, 5.45, 5.797], [10.297, 6.892, 9.276], [1.905, 6.424, 11.186], [7.488, 4.201, 10.273], [7.359, 7.508, 13.973], [1.412, 3.725, 11.654], [2.922, 5.631, 10.223], [7.24, 6.919, 17.892], [1.712, 0.873, 5.419], [8.865, 8.22, 13.691], [6.056, 3.553, 14.527], [3.095, 3.435, 21.328], [5.953, 8.802, 17.923], [4.787, 6.341, 13.66], [8.295, 8.681, 23.282], [7.966, 6.853, 15.891], [9.592, 3.43, 22.911], [1.681, 8.682, 21.81], [4.344, 3.43, 22.912], [5.816, 10.43, 21.52], [5.709, 1.601, 17.947], [4.305, 1.629, 16.413], [8.344, 6.93, 21.325], [8.612, 10.424, 19.278], [8.295, 1.683, 23.282], [9.592, 6.93, 22.91], [9.593, 10.429, 22.911], [6.929, 1.68, 21.807], [0.694, 8.639, 17.559], [1.977, 1.598, 19.621], [2.865, 3.468, 19.192], [7.219, 8.83, 16.219], [8.344, 10.429, 21.325], [3.046, 8.683, 23.286], [5.832, 5.371, 18.056], [1.231, 8.876, 15.725], [3.046, 5.187, 23.287], [1.68, 5.184, 21.811], [2.97, 6.784, 19.151], [8.502, 4.957, 15.778], [0.236, 5.181, 23.333], [3.046, 1.684, 23.285], [8.296, 5.182, 23.283], [0.567, 6.932, 21.522], [2.135, 8.7, 19.541], [8.346, 3.431, 21.324], [5.489, 8.68, 23.331], [1.878, 5.187, 19.779], [5.817, 3.43, 21.522], [9.322, 2.885, 17.212], [4.343, 10.43, 22.912], [8.257, 10.528, 15.87], [7.186, 8.745, 19.658], [5.488, 1.68, 23.333], [9.614, 7.22, 17.276], [0.566, 3.431, 21.523], [0.567, 10.432, 21.522], [6.93, 5.18, 21.807], [7.167, 1.737, 19.664], [1.679, 1.682, 21.811], [8.722, 6.962, 19.222], [9.798, 8.733, 19.329], [6.929, 8.681, 21.808], [0.508, 1.638, 17.667], [7.04, 5.095, 19.689], [9.746, 1.654, 19.334], [3.095, 10.432, 21.327], [4.343, 6.93, 22.911], [5.816, 6.93, 21.52], [3.095, 6.933, 21.327], [4.488, 8.706, 16.219], [1.57, 3.33, 17.619], [0.238, 8.681, 23.335], [7.177, 10.58, 17.842], [4.604, 2.618, 19.123], [8.416, 3.37, 19.102], [1.836, 10.508, 17.676], [9.54, 5.105, 18.935], [0.238, 1.68, 23.335], [3.216, 3.842, 13.759], [5.488, 5.179, 23.333], [4.866, 7.277, 18.715], [3.895, 5.034, 18.28], [2.766, 10.366, 15.435], [4.945, 8.763, 13.095], [4.906, 4.486, 13.452], [0.646, 3.872, 14.203], [6.872, 1.508, 15.86], [9.651, 7.328, 14.759], [9.702, 10.393, 17.269], [8.779, 9.777, 14.112], [5.29, 1.963, 14.906], [1.751, 6.898, 17.593], [8.986, 2.182, 14.62], [5.886, 6.066, 16.102], [7.884, 3.231, 15.797], [0.253, 5.115, 16.761], [2.937, 10.44, 19.313], [4.868, 7.3, 15.233], [5.314, 4.365, 11.719], [6.801, 3.529, 17.568], [6.049, 7.37, 12.667], [4.667, 10.313, 18.588]]}, "run_times": ["melt and quench of 2 cells with the learned potential PET-MAD, 64 runs (164 atoms): 2,254 to 5,695 s each on 4 vCPUs (AMD EPYC, Intel Xeon).", "r²SCAN relaxation, 128 runs (164 atoms): 129 to 1,368 s each on 16 vCPUs (AMD EPYC, Intel Xeon).", "HSE06 single point, 4 runs (164 atoms): 398 to 776 s each on 16 vCPUs (AMD EPYC)."]}